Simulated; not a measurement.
{"formula": "LiEuAs", "space_group": "Pnma", "property": "magnetic moments under pressure", "method": {"name": "r²SCAN, from cells of slightly less and more volume with the shape and atoms relaxed, at 0 K", "program": "dft", "known_error": "In our tests of r²SCAN on three strongly magnetic metals, the net moment's fall with pressure was within 12% of the measured one in two of them, but three times too small in YFe₂, and in 29 crystals whose d ln m/d ln V was 1 or more, another meta-GGA found no magnetic order in half, and typically differed by a factor of two in the rest."}, "notes": ["The remaining notes are on the crystal's structure and ground state.", "r²SCAN can make the volume of a compound of divalent Eu 5% too small.", "r²SCAN can choose the wrong magnetic order in a metal."], "caution": "The crystal's structure or ground state is in some doubt; see the notes after the results.", "values": {"log_moment_slope_with_log_volume": -0.01, "hydrostatic_bulk_modulus_GPa": 41.8}, "structure": {"cell": {"a": 7.44, "b": 4.443, "c": 7.951}, "sites": [["Li", "4c", 0.1569, 0.25, 0.072], ["Eu", "4c", 0.0095, 0.25, 0.7042], ["As", "4c", 0.2736, 0.25, 0.4039]], "relaxed_in": "r²SCAN", "starting_structure": "a calculated one from the Materials Project"}, "ground_state": {"method": "r²SCAN", "program": "dft", "energy_above_hull_meV_per_atom": 0, "magnetic_order": "ferromagnetic"}, "notes_on_the_results": {"notes": ["With 2% less and more volume (steps of 0.02 in ln V), and the shape and atoms relaxed, in the same magnetic order, the pressure changes by +0.88 and −0.79 GPa, which is a bulk modulus of 41.8 GPa. Each 1% of volume changes a by 0.29%, b by 0.16% and c by 0.56%.", "The integral of the spin density's size, which is 2.41 μB per atom, changes by +0.02% when squeezed and by −0.02% when stretched, so d ln m/d ln V is −0.01. The net moment doesn't change.", "The remaining notes are on the crystal's structure and ground state.", "r²SCAN puts europium's filled 4f states too high, which often closes a gap, and then makes its magnetic order unreliable. In that functional the crystal's electrons nearly fill whole bands, so the real one may well be a semiconductor."]}, "run_times": {"this_property": ["r²SCAN relaxation in a fixed cell, 8 runs (12 atoms, 350 k-points, spin-polarised): from 22 s (1 step) to 44 s (4 steps) on 16 vCPUs (AMD EPYC), summing to 4.2 min."]}}